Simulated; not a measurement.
{"material": "amorphous Si₇₉H₂₁ at 2.302 g/cm³", "family": "covalent amorphous films", "design": {"base": "Si", "second": "H", "second_percent": 21, "third": null, "third_percent": 0, "fourth": null, "fourth_percent": 0, "packing": 103}, "nominal_atomic_percent": {"H": 21.0, "Si": 79.0}, "method": "One cell of this glass, which learned potentials quenched from the melt and DFT then relaxed. One cell's values scatter about the glass's. Springs hindered gas molecules from forming while it was hot, and where there is Si they also hinder any O from bonding to C or H. The density is an input. So fast a quench leaves far more dangling bonds than a real film has, and the composition may really crystallise or unmix. VASP then calculated the cells in r²SCAN+rVV10 at one k-point, without spin. A cell counts as relaxed if no force is over 0.15 eV/Å. A learned potential proposes how the ions follow a strain or a field, and directions in which it slides are pinned. That can leave one cell's modulus a fifth too high. The moduli are Voigt's averages, an upper bound. Neighbours are counted within 0.4 Å of the sum of their covalent radii but not across four-membered rings, and their means are over the atoms other than hydrogen. The mean bond length averages each kind of bond's median, and leaves out bonds to hydrogen. The formation energy is from the elements' crystals and molecules, whose runs had their own cutoff and k-meshes, with no correction. The electrons' responses are plain r²SCAN's. The spectrum is of independent electrons on a finer mesh, with the empty bands raised by HSE06's shift. The index is at 633 nm, from ε∞ in a finite field, with that spectrum's dispersion. A defect's absorption can pull a cell's index below √ε∞.", "check_against_measurements": {"summary": "Against measurements on deposited films, at their measured densities, this method's mean error, and its root-mean-square error in a change, were: Young's modulus 15% high and 31% (9 cases, and 4 with no value); index 31% high and 76% (10 cases, and 7 with no value); dielectric constant κ 4% low and 23% (13 cases, and 1 with no value). Over amorphous materials of all sorts, they were 1% high and 2% for 50 bond lengths, and 1% high and 13% for 53 coordination numbers. The index did no better than predicting no change. No formation energy or thermal conductivity was compared.", "properties": {"Young's modulus": {"bar": "missed, with an error in a change of 31%, against a bar of 22% and 143% for predicting no change", "least_change_taken_as_resolved": "37%"}, "dielectric constant κ": {"bar": "missed, with an error in a change of 23%, against a bar of 15% and 40% for predicting no change", "least_change_taken_as_resolved": "27%"}, "mean bond length": {"bar": "missed, with an error in a change of 2.7% among films, against a bar of 2% and 22% for predicting no change", "least_change_taken_as_resolved": "4%"}, "mean coordination number": {"bar": "missed, with an error in a change of 13% (15% among films), against a bar of 10% and 69% for predicting no change", "least_change_taken_as_resolved": "17%"}}, "failed": {"refractive index": "an error in a change of 76%, against a bar of 3.5% and 18% for predicting no change"}}, "atoms_in_the_cell": {"H": 24, "Si": 91}, "density_g_per_cm3": 2.302, "youngs_modulus_gpa": 108.788, "mean_coordination": 4.0, "mean_bond_length_angstrom": 2.329, "formation_energy_ev_per_atom": 0.234, "pressure_gpa": 4.144, "bulk_modulus_gpa": 77.02, "shear_modulus_gpa": 43.013, "failures": [], "structure_from_the_learned_potential": {"cubic_cell_side_angstrom": 12.3, "positions_angstrom": {"H": [[8.439, 8.534, 5.28], [7.118, 6.934, 4.116], [9.916, 6.405, 2.958], [7.062, 5.59, 2.841], [2.112, 9.793, 3.625], [5.439, 10.141, 11.79], [7.595, 4.995, 4.938], [1.525, 4.653, 3.242], [5.665, 2.64, 8.97], [9.027, 7.715, 10.913], [10.253, 8.721, 2.13], [2.477, 3.198, 1.089], [2.851, 2.307, 5.96], [2.197, 6.243, 9.785], [3.264, 5.049, 1.227], [7.837, 6.624, 5.988], [7.372, 9.094, 11.304], [5.439, 4.92, 4.245], [3.896, 6.195, 6.942], [8.08, 8.769, 1.404], [5.385, 8.523, 0.537], [6.732, 9.868, 9.086], [3.432, 4.234, 5.16], [2.072, 0.087, 1.836]], "Si": [[5.16, 5.43, 7.217], [6.358, 5.214, 1.598], [0.465, 7.354, 3.521], [0.209, 3.225, 5.713], [10.664, 4.653, 5.349], [1.077, 6.237, 6.886], [1.575, 3.227, 3.696], [0.066, 2.155, 2.254], [5.586, 3.048, 1.563], [2.686, 0.004, 10.867], [8.585, 3.469, 8.959], [2.281, 12.165, 7.714], [4.802, 7.698, 9.94], [6.166, 8.045, 3.878], [8.495, 3.837, 5.108], [1.397, 10.899, 12.087], [10.156, 12.091, 0.585], [9.195, 9.513, 4.411], [0.1, 12.266, 1.298], [3.307, 1.909, 7.319], [3.322, 8.917, 6.215], [10.948, 4.03, 9.244], [7.627, 9.435, 2.658], [2.089, 3.704, 12.032], [2.354, 3.148, 8.986], [6.816, 1.456, 2.809], [4.252, 6.142, 1.376], [8.711, 2.692, 3.106], [3.668, 11.098, 9.145], [4.69, 11.165, 2.954], [10.538, 1.356, 3.467], [7.701, 1.965, 10.597], [8.098, 7.09, 8.933], [0.243, 11.294, 8.47], [2.61, 11.13, 5.73], [4.455, 0.644, 12.109], [0.007, 10.571, 2.955], [6.766, 11.492, 2.008], [3.285, 9.339, 2.803], [3.304, 8.849, 8.581], [11.789, 10.147, 6.585], [11.504, 4.19, 1.53], [7.886, 2.496, 6.949], [7.346, 12.029, 10.158], [10.662, 0.322, 8.872], [9.643, 9.862, 7.612], [10.172, 7.697, 8.19], [11.456, 1.206, 5.55], [11.297, 2.013, 10.356], [3.887, 3.921, 10.582], [11.317, 5.832, 10.756], [11.32, 8.522, 4.942], [10.807, 8.417, 0.793], [1.311, 1.918, 10.67], [10.176, 11.471, 2.789], [5.26, 1.882, 4.551], [8.0, 5.234, 0.005], [5.772, 11.889, 8.49], [4.903, 4.052, 5.336], [8.556, 11.138, 6.018], [0.556, 5.422, 0.117], [11.122, 6.679, 6.366], [7.446, 5.168, 10.021], [6.28, 10.981, 6.422], [9.579, 1.815, 11.959], [11.917, 7.837, 9.729], [4.038, 7.215, 3.414], [11.155, 5.63, 3.324], [9.599, 6.829, 11.954], [10.376, 10.231, 11.598], [5.666, 8.815, 6.0], [5.651, 1.789, 7.737], [3.711, 2.531, 2.949], [6.877, 8.689, 9.97], [2.393, 9.066, 0.708], [5.543, 2.585, 11.572], [0.685, 7.578, 1.186], [1.646, 7.286, 8.859], [9.334, 3.627, 1.049], [2.297, 7.101, 5.028], [9.305, 10.915, 9.676], [9.557, 0.805, 6.845], [4.678, 12.014, 5.095], [6.829, 7.033, 6.988], [0.415, 11.598, 4.991], [4.204, 7.898, 12.178], [6.152, 11.411, 12.053], [0.613, 4.147, 7.803], [0.055, 10.023, 10.441], [3.506, 0.52, 1.905], [5.198, 5.453, 9.532]]}}, "structure_relaxed_by_dft": {"cubic_cell_side_angstrom": 12.3, "positions_angstrom": {"H": [[8.402, 8.475, 5.27], [7.192, 6.956, 4.131], [9.924, 6.381, 2.98], [7.045, 5.666, 2.798], [2.161, 9.772, 3.63], [5.438, 10.142, 11.763], [7.628, 5.041, 4.964], [1.528, 4.689, 3.25], [5.657, 2.694, 8.951], [9.053, 7.736, 10.906], [10.208, 8.598, 2.174], [2.482, 3.191, 1.085], [2.849, 2.336, 5.957], [2.219, 6.26, 9.833], [3.178, 5.069, 1.315], [7.882, 6.622, 6.025], [7.346, 8.984, 11.438], [5.518, 4.904, 4.218], [3.9, 6.229, 6.896], [8.052, 8.758, 1.38], [5.379, 8.498, 0.547], [6.742, 9.911, 9.229], [3.475, 4.261, 5.161], [2.078, 0.108, 1.829]], "Si": [[5.162, 5.461, 7.196], [6.334, 5.214, 1.579], [0.456, 7.331, 3.53], [0.228, 3.172, 5.702], [10.673, 4.601, 5.369], [1.118, 6.212, 6.884], [1.564, 3.249, 3.681], [0.051, 2.166, 2.249], [5.552, 3.058, 1.553], [2.665, 0.012, 10.906], [8.577, 3.486, 8.915], [2.265, 12.164, 7.713], [4.797, 7.711, 9.941], [6.22, 8.054, 3.898], [8.474, 3.835, 5.095], [1.372, 10.908, 12.132], [10.063, 12.09, 0.502], [9.206, 9.444, 4.441], [0.027, 12.297, 1.271], [3.299, 1.892, 7.306], [3.327, 8.932, 6.237], [10.941, 4.06, 9.193], [7.67, 9.453, 2.649], [2.09, 3.724, 12.039], [2.355, 3.107, 8.996], [6.799, 1.455, 2.777], [4.214, 6.121, 1.383], [8.679, 2.718, 3.075], [3.642, 11.108, 9.179], [4.71, 11.161, 2.948], [10.523, 1.427, 3.486], [7.666, 1.997, 10.558], [8.098, 7.141, 8.962], [0.247, 11.274, 8.479], [2.598, 11.136, 5.723], [4.461, 0.659, 12.112], [12.286, 10.476, 2.873], [6.777, 11.502, 1.977], [3.319, 9.336, 2.783], [3.285, 8.868, 8.598], [11.819, 10.117, 6.585], [11.507, 4.2, 1.521], [7.877, 2.475, 6.924], [7.337, 12.055, 10.132], [10.66, 0.313, 8.892], [9.671, 9.894, 7.624], [10.173, 7.711, 8.194], [11.474, 1.157, 5.532], [11.285, 2.044, 10.338], [3.872, 3.953, 10.562], [11.3, 5.826, 10.753], [11.312, 8.457, 4.986], [10.792, 8.402, 0.826], [1.291, 1.928, 10.7], [10.276, 11.59, 2.692], [5.274, 1.869, 4.556], [7.974, 5.235, 12.276], [5.74, 11.898, 8.495], [4.953, 4.065, 5.319], [8.58, 11.117, 6.013], [0.557, 5.435, 0.108], [11.135, 6.624, 6.407], [7.451, 5.189, 9.984], [6.292, 10.982, 6.435], [9.54, 1.842, 11.916], [11.923, 7.825, 9.723], [4.087, 7.225, 3.423], [11.161, 5.597, 3.349], [9.589, 6.823, 11.953], [10.375, 10.193, 11.588], [5.683, 8.816, 6.016], [5.641, 1.804, 7.74], [3.709, 2.523, 2.972], [6.877, 8.69, 10.06], [2.39, 9.057, 0.705], [5.516, 2.611, 11.551], [0.669, 7.573, 1.192], [1.651, 7.265, 8.866], [9.336, 3.652, 1.024], [2.32, 7.113, 5.026], [9.289, 10.916, 9.689], [9.576, 0.798, 6.853], [4.685, 11.998, 5.099], [6.85, 7.045, 7.001], [0.389, 11.535, 4.939], [4.192, 7.872, 12.177], [6.151, 11.419, 12.023], [0.64, 4.114, 7.785], [0.069, 10.002, 10.46], [3.516, 0.513, 1.905], [5.192, 5.473, 9.51]]}}, "run_times": ["melt and quenches on learned NEPs in LAMMPS, and an anneal on PET-MAD-S 1.6, 6 runs (114 to 115 atoms): 4,934 to 7,920 s each on 4 vCPUs (AMD EPYC).", "r²SCAN+rVV10 relaxation in VASP, 6 runs (114 to 115 atoms): 272 to 1,510 s each on 16 vCPUs (AMD EPYC).", "r²SCAN response to a field in VASP, 2 runs (115 atoms): 717 to 1,040 s each on 16 vCPUs (AMD EPYC, Intel Xeon).", "r²SCAN+rVV10 force constants in VASP, 2 runs (115 atoms): 295 to 443 s each on 16 vCPUs (AMD EPYC, Intel Xeon).", "r²SCAN+rVV10 elastic constants in VASP, 6 runs (114 to 115 atoms): 464 to 855 s each on 16 vCPUs (AMD EPYC, Intel Xeon).", "HSE06 levels in VASP, 4 runs (114 to 115 atoms): 53 to 129 s each on 16 vCPUs (AMD EPYC, Intel Xeon).", "r²SCAN optical spectrum in VASP, 4 runs (114 to 115 atoms): 205 to 415 s each on 16 vCPUs (AMD EPYC, Intel Xeon).", "r²SCAN response to a field in VASP, with no result, 2 runs: 34 to 39 s each on 16 vCPUs (AMD EPYC, Intel Xeon)."]}